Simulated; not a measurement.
{"material": "amorphous Al₆₇La₂₂Hf₁₁ oxide", "family": "amorphous high-κ oxides", "design": {"base": "Al", "second": "La", "second_percent": 22, "third": "Hf", "third_percent": 11, "fourth": null, "fourth_percent": 0, "nitrogen": 0}, "nominal_atomic_percent": {"Al": 26.22, "Hf": 4.31, "La": 8.61, "O": 60.86}, "method": "One cell of this glass, which learned potentials quenched from the melt and DFT then relaxed. One cell's values scatter about the glass's. Springs kept the hot anions from pairing. So fast a quench leaves more disorder than a real glass has, and the composition may really crystallise or unmix. VASP then calculated the cells in r²SCAN+rVV10 at one k-point, without spin. A cell counts as relaxed if no force is over 0.15 eV/Å. A learned potential proposes how the ions follow a strain or a field, and directions in which it slides are pinned. That can leave one cell's modulus a fifth too high. The moduli are Voigt's averages, an upper bound. Neighbours are counted within 1.32 times the cation's usual distance to its three nearest anions, and their means are over the cations. The mean bond length averages each kind of bond's median. The formation energy is from the elements' crystals and molecules, whose runs had their own cutoff and k-meshes, with no correction. The electrons' responses are plain r²SCAN's. The spectrum is of independent electrons on a finer mesh, with the empty bands raised by HSE06's shift. Tauc's line is fitted where α is 30,000 to 200,000 per cm, and no gap is given where it ends well below the cells' lowest transitions. The index is at 633 nm, from ε∞ in a finite field, with that spectrum's dispersion.", "check_against_measurements": {"summary": "Against measurements on dense films and bulk glasses of oxides and oxynitrides, this method's mean error, and its root-mean-square error in a change, were: density 1% low and 5% (45 cases); Young's modulus 18% low and 21% (29 cases); index 1% high and 3% (34 cases); dielectric constant κ 3% low and 37% (76 cases); Tauc gap 13% low and 23% (31 cases, and 1 with no value). Over amorphous materials of all sorts, they were 1% high and 2% for 50 bond lengths, and 1% high and 13% for 53 coordination numbers. No formation energy or thermal conductivity was compared.", "properties": {"density": {"bar": "met", "least_change_taken_as_resolved": "12%"}, "Young's modulus": {"bar": "missed, with an error in a change of 21% (23% among films), against a bar of 11% and 64% for predicting no change", "least_change_taken_as_resolved": "26%"}, "refractive index": {"bar": "missed, with an error in a change of 4.1% among films, against a bar of 3.5% and 19% for predicting no change", "least_change_taken_as_resolved": "7%"}, "dielectric constant κ": {"bar": "missed, with an error in a change of 37% (45% among films), against a bar of 15% and 90% for predicting no change", "least_change_taken_as_resolved": "57%"}, "Tauc gap": {"bar": "missed, with an error in a change of 23%, against a bar of 9% and 39% for predicting no change", "least_change_taken_as_resolved": "26%"}, "mean bond length": {"bar": "missed, with an error in a change of 2.7% among films, against a bar of 2% and 22% for predicting no change", "least_change_taken_as_resolved": "4%"}, "mean coordination number": {"bar": "missed, with an error in a change of 13% (15% among films), against a bar of 10% and 69% for predicting no change", "least_change_taken_as_resolved": "17%"}}}, "atoms_in_the_cell": {"Al": 26, "Hf": 5, "La": 8, "O": 61}, "density_g_per_cm3": 4.953, "youngs_modulus_gpa": 120.135, "mean_coordination": 5.359, "mean_bond_length_angstrom": 2.067, "formation_energy_ev_per_atom": -3.418, "bulk_modulus_gpa": 97.817, "shear_modulus_gpa": 46.373, "failures": [], "structure_from_the_learned_potential": {"cubic_cell_side_angstrom": 10.719, "positions_angstrom": {"Al": [[1.96, 9.65, 1.106], [4.245, 4.914, 7.668], [6.021, 8.988, 6.455], [5.183, 9.982, 9.153], [5.216, 8.374, 0.882], [8.897, 7.293, 7.499], [5.175, 4.651, 3.393], [1.217, 1.488, 0.373], [10.281, 4.092, 1.421], [5.784, 9.101, 3.788], [0.013, 8.358, 2.247], [0.272, 1.509, 2.898], [3.631, 6.962, 5.201], [2.933, 7.516, 2.695], [3.177, 2.058, 2.645], [5.977, 5.338, 0.283], [10.579, 8.82, 9.67], [2.624, 4.342, 1.396], [0.676, 0.952, 6.853], [0.787, 5.666, 3.651], [7.523, 4.347, 8.418], [7.295, 3.591, 2.423], [3.255, 7.454, 7.667], [2.388, 10.267, 8.711], [8.934, 6.316, 10.388], [0.745, 8.814, 6.599]], "Hf": [[5.912, 1.394, 3.952], [3.053, 6.639, 10.332], [5.881, 2.141, 10.517], [6.637, 6.265, 6.07], [9.299, 1.392, 9.11]], "La": [[8.082, 6.858, 3.028], [2.898, 10.399, 4.722], [5.209, 1.754, 7.179], [8.818, 10.373, 5.051], [7.994, 10.088, 1.129], [0.74, 4.278, 8.715], [2.399, 3.636, 5.441], [9.148, 3.44, 5.58]], "O": [[6.051, 10.225, 7.692], [2.541, 2.504, 1.058], [4.232, 6.251, 8.762], [7.733, 1.266, 10.348], [5.142, 6.823, 0.193], [7.898, 5.459, 4.833], [6.965, 10.495, 3.361], [8.387, 5.597, 7.363], [3.133, 5.794, 6.544], [0.623, 10.33, 5.618], [0.459, 2.045, 9.555], [3.726, 3.781, 2.87], [6.0, 9.516, 10.586], [1.035, 0.303, 1.805], [3.698, 9.039, 8.735], [7.449, 5.338, 9.982], [1.833, 7.036, 8.807], [4.199, 0.661, 2.792], [4.225, 1.994, 5.066], [3.435, 8.559, 1.03], [5.021, 5.835, 4.632], [5.959, 4.747, 7.229], [0.662, 8.472, 0.521], [0.848, 9.418, 8.296], [6.227, 8.343, 2.258], [9.612, 7.402, 9.109], [4.676, 0.923, 9.5], [9.653, 0.706, 7.286], [2.333, 6.413, 4.05], [9.436, 9.319, 2.893], [8.858, 4.274, 2.399], [9.704, 1.573, 4.054], [10.442, 6.799, 2.929], [7.273, 7.892, 7.272], [1.046, 4.527, 2.293], [2.406, 0.594, 7.303], [6.366, 3.438, 3.929], [6.507, 2.911, 8.802], [6.338, 5.118, 2.049], [8.61, 7.515, 0.861], [1.675, 8.789, 2.791], [6.863, 8.189, 4.893], [5.229, 10.16, 5.207], [2.27, 4.798, 10.397], [0.646, 2.693, 6.639], [9.938, 8.06, 6.344], [4.086, 8.267, 3.849], [7.178, 1.499, 5.555], [3.414, 3.411, 7.629], [3.091, 6.098, 1.645], [0.26, 4.708, 4.981], [4.806, 7.658, 6.51], [1.798, 1.869, 3.759], [9.043, 3.318, 8.308], [9.628, 10.245, 10.036], [2.112, 0.013, 10.376], [5.026, 3.91, 0.108], [10.543, 2.352, 1.362], [6.607, 2.093, 1.821], [10.107, 5.01, 10.645], [2.374, 8.257, 6.222]]}}, "structure_relaxed_by_dft": {"cubic_cell_side_angstrom": 10.726, "positions_angstrom": {"Al": [[1.969, 9.661, 1.106], [4.254, 4.912, 7.677], [6.012, 8.987, 6.468], [5.173, 9.982, 9.169], [5.223, 8.377, 0.887], [8.891, 7.3, 7.51], [5.187, 4.663, 3.392], [1.222, 1.488, 0.373], [10.292, 4.094, 1.419], [5.792, 9.108, 3.793], [0.015, 8.375, 2.246], [0.273, 1.508, 2.901], [3.636, 6.966, 5.2], [2.941, 7.518, 2.693], [3.186, 2.056, 2.647], [5.984, 5.346, 0.286], [10.573, 8.828, 9.682], [2.637, 4.347, 1.402], [0.684, 0.956, 6.843], [0.788, 5.676, 3.653], [7.514, 4.348, 8.425], [7.309, 3.598, 2.421], [3.258, 7.443, 7.667], [2.381, 10.266, 8.718], [8.944, 6.317, 10.397], [0.741, 8.813, 6.604]], "Hf": [[5.917, 1.406, 3.956], [3.063, 6.651, 10.34], [5.87, 2.139, 10.528], [6.639, 6.273, 6.075], [9.31, 1.4, 9.109]], "La": [[8.093, 6.872, 3.037], [2.895, 10.383, 4.712], [5.198, 1.741, 7.188], [8.818, 10.382, 5.056], [7.991, 10.113, 1.128], [0.784, 4.289, 8.711], [2.412, 3.64, 5.431], [9.155, 3.456, 5.587]], "O": [[6.037, 10.22, 7.703], [2.544, 2.507, 1.065], [4.239, 6.251, 8.761], [7.733, 1.286, 10.341], [5.149, 6.83, 0.183], [7.893, 5.462, 4.832], [6.961, 10.503, 3.361], [8.38, 5.603, 7.369], [3.146, 5.79, 6.542], [0.627, 10.33, 5.619], [0.46, 2.057, 9.569], [3.734, 3.781, 2.88], [6.0, 9.53, 10.603], [1.039, 0.303, 1.81], [3.687, 9.032, 8.748], [7.455, 5.34, 9.989], [1.833, 6.993, 8.798], [4.214, 0.659, 2.787], [4.232, 1.994, 5.063], [3.44, 8.565, 1.028], [5.031, 5.842, 4.641], [5.967, 4.745, 7.231], [0.662, 8.486, 0.521], [0.849, 9.404, 8.307], [6.231, 8.345, 2.266], [9.61, 7.408, 9.117], [4.669, 0.917, 9.511], [9.676, 0.698, 7.286], [2.339, 6.416, 4.049], [9.447, 9.344, 2.898], [8.872, 4.288, 2.402], [9.711, 1.579, 4.06], [10.454, 6.821, 2.945], [7.266, 7.898, 7.285], [1.05, 4.538, 2.293], [2.407, 0.578, 7.303], [6.372, 3.442, 3.923], [6.474, 2.926, 8.814], [6.35, 5.132, 2.053], [8.624, 7.525, 0.864], [1.683, 8.797, 2.79], [6.871, 8.201, 4.902], [5.231, 10.162, 5.213], [2.283, 4.797, 10.411], [0.661, 2.697, 6.643], [9.929, 8.075, 6.354], [4.095, 8.268, 3.853], [7.169, 1.497, 5.567], [3.405, 3.415, 7.63], [3.107, 6.102, 1.646], [0.268, 4.716, 4.987], [4.802, 7.658, 6.515], [1.805, 1.858, 3.763], [9.017, 3.305, 8.284], [9.636, 10.264, 10.044], [2.106, 0.014, 10.381], [5.031, 3.917, 0.127], [10.555, 2.351, 1.363], [6.618, 2.096, 1.818], [10.117, 5.008, 10.643], [2.373, 8.255, 6.222]]}}, "run_times": ["melt and quench on the learned potential PET-MAD-S 1.6 (with VASP's single points, to correct its pressure), 6 runs (97 to 102 atoms): 4,336 to 7,341 s each on 4 vCPUs (AMD EPYC, Intel Xeon).", "r²SCAN+rVV10 relaxation in VASP, 6 runs (97 to 102 atoms): 245 to 1,896 s each on 16 vCPUs (AMD EPYC, Intel Xeon).", "r²SCAN response to a field in VASP, 4 runs (100 to 102 atoms): 1,303 to 4,346 s each on 16 vCPUs (AMD EPYC, Intel Xeon).", "r²SCAN+rVV10 force constants in VASP, 4 runs (100 to 102 atoms): 535 to 1,073 s each on 16 vCPUs (AMD EPYC, Intel Xeon).", "r²SCAN+rVV10 elastic constants in VASP, 6 runs (97 to 102 atoms): 782 to 1,223 s each on 16 vCPUs (AMD EPYC, Intel Xeon).", "HSE06 levels in VASP, 4 runs (100 to 102 atoms): 141 to 274 s each on 16 vCPUs (AMD EPYC, Intel Xeon).", "r²SCAN optical spectrum in VASP, 4 runs (100 to 102 atoms): 877 to 1,233 s each on 16 vCPUs (AMD EPYC, Intel Xeon)."]}